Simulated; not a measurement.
{"fragment": "Ti(NH)", "formula": "TiHN", "face": "TiN(100)", "about": "Part of a network of reactions for the thermal atomic layer deposition of TiN on itself. The slab was cut from the crystal at rev-vdW-DF2's lattice (a = 4.230 Å), and is 6.4 Å thick, with its lowest 50% of atoms held and N and Ti outermost. In rev-vdW-DF2 it had the lowest surface energy of 6 endings with the film's own formula, of 6 low-index faces that aren't polar, each in its smallest cell. In rev-vdW-DF2's tests of this slab with Cl, CO and an adatom, a finer k-mesh than the energies' moved an energy of adsorption by up to 0.03 eV (1.4%), a wider cell (where the site was the same) by 0.010 eV (0.5%), and more held layers by 0.12 eV (6.2%), where the percentages are of those energies' mean size. Its low work function can bring the program's warning of density in the vacuum, but 7.5 Å more vacuum moved the energies of NH₃, NH₂ and Br by under 0.001 eV (0.1% of their binding). Vibrations are taken on a rigid slab, so by the reduced mass the stretch of a bond to one of its N, other than H's, can be a quarter or more too low.", "method": "Plane-wave PAW DFT. rev-vdW-DF2 made the structures and vibrations, from starts that learned potentials proposed, and r²SCAN+rVV10, optB88-vdW and RPBE are single points on those structures. optB88-vdW is close kin to rev-vdW-DF2, so their agreement shows little, and RPBE has no dispersion, so it binds large fragments too weakly. A star marks what is adsorbed. Each fragment is alone in its cell on a clean face, where a film that grows is crowded and rough. Energies are electronic, with no zero-point energy unless they say so. The slab is Ti48N48, with its lowest 48 atoms held, in a cell of 1.07 nm² by 22.5 Å, with a dipole correction. Its k-mesh is 2×2 shifted for structures and 3×3 for energies, which are extrapolated from a Gaussian smearing of 0.2 eV. Each energy had a search for lower electronic states. rev-vdW-DF2's also tested for a magnet, and the other methods have spin only where it found one. Free molecules and solids were relaxed in rev-vdW-DF2 too, in cells and meshes of their own, and each method has one cutoff for them and the slab. Atoms count as bonded within 1.22 times the sum of their covalent radii plus 0.1 Å, and hollows of different stacking aren't told apart. Wavenumbers are with the slab held still, so by the reduced mass the stretch of a bond to one of its atoms is too low, by up to about half where that atom is much the lighter.", "search": "The learned potential PET-MAD relaxed 40 starts, which were made by docking it at random sites. It then tried 16 changes to the lowest. Another learned potential relaxed 96 more starts. DFT relaxed 2 of the proposed structures.", "known_errors": ["Against 9 binding energies of H, O and small molecules on Ru, Rh and Ir, derived from measurements, the mean absolute error was 0.33 eV (29% of the mean size) in rev-vdW-DF2, 0.49 (43%) in r²SCAN+rVV10, 0.33 (29%) in optB88-vdW and 0.29 (25%) in RPBE. In rev-vdW-DF2, all of them were too strong. RPBE's error is mostly that of NH₃ and two alkanes, which it binds too weakly or not at all. In rev-vdW-DF2, 7 differences between them of over 0.2 eV (0.61 on average) were 25% off, and 100% had the right sign. So rev-vdW-DF2 missed our pass mark (0.2 eV and 25%, with differences under 50% off and 85% right in sign). Trends between faces are barely tested. No measured case had a halogen, a precursor or a large ligand, or was on Mo or a compound.", "In all 26 whole reactions that were checked against tabulated enthalpies (of metal halides, carbonyls and RuO₄), all four methods put the way from the gaseous precursor to the film too far uphill, by a mean 1.6 to 1.9 eV a molecule (47% to 57% of the mean size). Their spread doesn't show this error, and how it's shared among the steps is unknown.", "A random 75 early fragments were searched again, about three times as hard and from another seed. In rev-vdW-DF2 that found a state over 0.1 eV lower (3% of a mean formation energy) in 6 of them, by at most 0.8 eV. The larger ones among them had had about 50 to 65 starts on PET-MAD, where later ones have 112."], "formation_energy_eV": {"reaction": "Ti(solid) + NH3(g) → Ti(NH)* + H2(g)", "rev-vdW-DF2": 0.69, "r²SCAN+rVV10": 0.74, "optB88-vdW": 0.53, "RPBE": 1.25, "range": "0.72 eV, 90% of their mean size (0.21 eV without RPBE)", "signs": "agree"}, "in_rev-vdW-DF2": {"bonded": "Ti to 1 N and 4 Ti; N to 1 Ti", "bonds_to_the_slab_Å": {"Ti1–N(s)": [1.91], "Ti1–Ti(s)": [2.81, 2.98, 3.0, 3.1], "N2–Ti(s)": [2.07]}, "own_bonds_Å": {"Ti1–N2": 1.8, "N2–H3": 1.02}, "bader_charge_e": 0.02, "bader_charges_e": {"Ti1": 0.99, "N2": -1.33, "H3": 0.36}, "work_function_eV": {"clean": 3.17, "with_it": 3.18}, "d_band_centre_of_the_bonded_atoms_when_clean_eV": 0.79, "largest_move_of_a_slab_atom_Å": 0.21, "wavenumbers_cm-1": "79 136 139 213 299 329 462 741 3428", "poses_and_their_eV_above_it_on_the_structures_mesh": [["Ti to 1 N and 4 Ti; N to 1 Ti", 0.0], ["Ti to 2 N and 2 Ti; N to 1 Ti", 0.61]], "structure_Å": "Ti1 0.00 0.00 1.94; N2 1.76 0.37 2.09; H3 2.51 0.54 2.76; Ti(s) -0.55 2.15 -0.08; Ti(s) 2.03 0.42 0.04; Ti(s) -2.27 -0.44 -0.13; Ti(s) 0.30 -2.17 -0.08; N(s) -0.12 -0.01 0.04"}, "run_times": ["a search for a fragment's poses with the learned potential PET-MAD (99 atoms): 201 s on 16 vCPUs (Intel Xeon).", "relaxations with a learned potential, and not DFT (99 atoms): 14 s on one shared H100.", "rev-vdW-DF2 relaxation of a slab, 3 runs (96 to 99 atoms): 72 to 642 s each on 16 vCPUs (Intel Xeon).", "rev-vdW-DF2 single point on a slab, with a search for lower electronic states, 3 runs (96 to 99 atoms): 50 to 521 s each on 16 vCPUs (AMD EPYC, Intel Xeon).", "r²SCAN+rVV10 single point on a slab, with a search for lower electronic states, 2 runs (96 to 99 atoms): 130 to 131 s each on 16 vCPUs (AMD EPYC).", "optB88-vdW single point on a slab, with a search for lower electronic states, 2 runs (96 to 99 atoms): 61 to 105 s each on 16 vCPUs (AMD EPYC, Intel Xeon).", "RPBE single point on a slab, with a search for lower electronic states, 2 runs (96 to 99 atoms): 47 to 159 s each on 16 vCPUs (Intel Xeon).", "rev-vdW-DF2 force constants of an adsorbate by finite differences in the DFT code (99 atoms): 232 s on 16 vCPUs (AMD EPYC)."]}